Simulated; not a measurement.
{"formula": "Ca2Co5B4", "space_group": "Fmmm", "property": "a calculation that gave no result", "of": {"calculation": "magnetocrystalline anisotropy", "settings": {"functional": "r2SCAN", "self-consistent": false}}, "method": {"name": "magnetocrystalline anisotropy, for the crystal as relaxed in r²SCAN", "program": "dft"}, "notes": ["The remaining notes are on the crystal's structure and ground state.", "r²SCAN puts the magnetic metals Cr, Fe and Co too low in energy beside many of their compounds, so one that has been made can seem unstable, most of all where that element is among its competing phases."], "caution": "The crystal's structure or ground state is in some doubt; see the notes after the results.", "structure": {"cell": {"a": 5.068, "b": 9.309, "c": 10.447}, "sites": [["Ca", "8i", 0, 0, 0.3551], ["Co", "4a", 0, 0, 0], ["Co", "8e", 0.25, 0.25, 0], ["Co", "8f", 0.25, 0.25, 0.25], ["B", "16m", 0, 0.162, 0.1287]], "relaxed_in": "r²SCAN", "starting_structure": "a calculated one from the Open Quantum Materials Database"}, "ground_state": {"method": "r²SCAN", "program": "dft", "energy_above_hull_meV_per_atom": 33, "magnetic_order": "ferromagnetic", "kind_of_order_is_decided_in_this_method": false}, "notes_on_the_results": {"notes": ["The anisotropy is not settled, since in r²SCAN the moments shrink to 0.09 μB or less, from 0.07 in the ground state.", "The remaining notes are on the crystal's structure and ground state.", "DFT often gives a metal weak moments that the real one lacks, so this one's may not be real."]}, "run_times": {"this_calculation": ["r²SCAN single point with force-theorem magnetic anisotropy (11 atoms, 360 k-points, spin-polarised): 60 s on 16 vCPUs (AMD EPYC)."]}}